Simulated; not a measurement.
{"formula": "BiMg2HfO6", "space_group": "R3", "property": "band gap and magnetic moments under pressure", "method": {"name": "r²SCAN, from cells of slightly less and more volume with the shape and atoms relaxed, at 0 K", "program": "dft", "known_error": "In our tests of r²SCAN on nine mostly stiff crystals without moments, the gap's dE/d ln V was on average 1.0 eV from the measured one and its dE/dP 7 meV per GPa, though a soft crystal's error per GPa can be many times that, and those tests say nothing of a magnet's slopes."}, "notes": ["The slopes leave out spin–orbit coupling, which can change them.", "The remaining notes are on the crystal's structure and ground state.", "r²SCAN can choose the wrong magnetic order, or give one to a crystal that really has none."], "caution": "Some of these results are doubtful; see the notes after them.", "values": {"gap_slope_with_pressure_meV_per_GPa": -2.7, "gap_slope_with_log_volume_eV": 0.38, "least_direct_gap_slope_with_log_volume_eV": -2.52, "log_moment_slope_with_log_volume": 0.14, "hydrostatic_bulk_modulus_GPa": 138}, "structure": {"cell": {"a": 5.375, "c": 14.338}, "sites": [["Bi", "3a", 0, 0, 0], ["Mg", "3a", 0, 0, 0.2128], ["Mg", "3a", 0, 0, 0.7166], ["Hf", "3a", 0, 0, 0.5047], ["O", "9b", -0.0009, 0.6914, 0.1132], ["O", "9b", 0.0615, 0.365, 0.2766]], "relaxed_in": "r²SCAN", "starting_structure": "a calculated one from the Alexandria database"}, "ground_state": {"method": "r²SCAN", "program": "dft", "energy_above_hull_meV_per_atom": 77, "band_gap_eV": 0.22, "band_gap_with_spin_orbit_eV": 0.21, "magnetic_order": "ferromagnetic", "kind_of_order_is_decided_in_this_method": false}, "notes_on_the_results": {"notes": ["With 1% less and more volume (steps of 0.01 in ln V), and the shape and atoms relaxed, in the same magnetic order, the pressure changes by +1.40 and −1.35 GPa, which is a bulk modulus of 138 GPa. Each 1% of volume changes a by 0.27% and c by 0.46%.", "The r²SCAN gap changes by −4 meV when squeezed and by +3 meV when stretched, so dE/d ln V is 0.38 eV and dE/dP is −2.7 meV per GPa.", "The least direct gap changes by +24 meV when squeezed and by −26 meV when stretched, so its dE/d ln V is −2.52 eV and its dE/dP is 18.3 meV per GPa.", "The integral of the spin density's size, which is 0.11 μB per atom, changes by −0.14% when squeezed and by +0.14% when stretched, so d ln m/d ln V is 0.14. The net moment doesn't change.", "A slope of under 1 eV in the volume is within the method's error, so even its sign is unsure.", "The remaining notes are on the crystal's structure and ground state.", "The magnetic order is undecided, since the lowest states are too close to rank with confidence.", "The gap depends on the order: in r²SCAN and on the same k-points, another state, with opposed spins and no net moment, has a gap that is 0.28 eV wider.", "In r²SCAN, a gap as narrow as this crystal's is often half the real one, or less.", "By the formula's charges, its Bi has a partly filled s shell, so in the real crystal those ions may split into two valences, and have no moments. In our tests the lowest forms of BaBiO₃, SrBiO₃ and BiO₂ had two Bi sites and no moments."]}, "run_times": {"this_property": ["r²SCAN relaxation in a fixed cell, 5 runs (10 atoms, 7×7×7 k-mesh, spin-polarised): from 13 s (1 step) to 27 s (5 steps) on 16 vCPUs (AMD EPYC), summing to 1.7 min.", "r²SCAN single point with band energies, 3 runs (10 atoms, 7×7×7 k-mesh, bands at 176 k-points, spin-polarised): 13 to 18 s each on 16 vCPUs, summing to 48 s.", "Together these used 39 vCPU-minutes."]}}